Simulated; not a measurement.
{"formula": "MgHgSe2", "space_group": "P3m1", "property": "point defect", "of": {"defect": "Li on Hg's site"}, "method": {"name": "HSE06 supercell at one k-point, with the atoms held where r²SCAN+rVV10 left them after a search in PBEsol, and corrected for its size", "program": "VASP 6.6.1, with our DFT code for the band gap and the permittivities, and pydefect 0.10.1 for the correction"}, "notes": ["Charges from +1 to −1 were calculated, in a supercell of 48 atoms whose images lie 11.0 Å apart. There, at one mean-value k-point, away from Γ, VASP relaxed ten defect structures with PBEsol, and then, with r²SCAN+rVV10, the best at each charge that the defect held. A relaxation stops, often at its first step in the second functional, once it is predicted to gain under 4 meV more in the first or 8 meV in the second, and that gain is counted. One that runs out of steps may have up to 50 meV left. The size correction (after Kumagai and Oba) uses a static permittivity of 10.8 to 13.1 by axis.", "This Li has no valence electron left to give once the defect's charge is −1, so at +1 the further holes are on the host's atoms. Only the nearest neighbours are listed, so longer bonds may be left out.", "The remaining notes are on the crystal's structure and ground state.", "Without spin–orbit coupling, a narrow gap in r²SCAN+rVV10 of a compound of Sb, Te, Hg or Tl can be too wide as well as too narrow."], "caution": "Some of these results are doubtful; see the notes after them.", "values": {"host_band_gap_eV": 1.15, "stable_charges": [1, -1], "transition_levels": [{"charges": "+1/-1", "above_valence_band_eV": 0.25, "below_conduction_band_eV": 0.9}]}, "structure": {"cell": {"a": 4.279, "c": 6.94}, "sites": [["Mg", "1a", 0, 0, 0], ["Hg", "1b", "1/3", "2/3", 0.4892], ["Se", "1a", 0, 0, 0.6283], ["Se", "1b", "1/3", "2/3", 0.106]], "relaxed_in": "r²SCAN+rVV10", "starting_structure": "a calculated one from the Open Quantum Materials Database"}, "ground_state": {"method": "r²SCAN+rVV10", "program": "our DFT code", "energy_above_hull_meV_per_atom": 38, "magnetic_order": "none"}, "notes_on_the_results": {"notes": ["VASP then ran HSE06 on two of the defect's structures and on the perfect cell, with the atoms held. Those are the states that were stable in r²SCAN or might become so, and the hybrid hasn't tested any other charge. The valence-band top is the perfect cell's highest level, moved by r²SCAN's step from its k-point to the true top, and the gap of 1.1 eV is HSE06's by our DFT code. These values leave out spin–orbit coupling, which narrows the ground state's gap by 0.09 eV.", "As the Fermi level rises through the gap, the defect's charge goes from +1 to −1. (+1/−1) lies 0.25 eV above the valence-band top and 0.90 eV below the conduction-band bottom. It takes more than one electron at once (negative U), and there the charge 0 lies 0.19 eV higher by a hydrogen-like estimate.", "Counting from the valence-band top, the study from r²SCAN+rVV10's energies, in the same gap, has (+1/−1) at 0.11 eV.", "At a charge of −1, it has 4 Se at 2.50 to 2.53 Å, where Hg had 4 Se at 2.65 Å. At a charge of +1, it has 4 Se at 2.41 to 2.56 Å, where Hg had 4 Se at 2.65 Å, and lies 0.5 Å off the site, and 2 Se atoms have moved 0.9 to 1.0 Å off their sites, and two Se have formed a bond of 2.42 Å.", "Another form of this crystal is 3 meV per atom lower, so this one may be unstable to a distortion that this supercell can't hold."], "on_the_method": {"known_error": "Only two deep acceptors' levels were checked, which were 0.06 and 0.13 eV deeper than measured."}}, "run_times": {"this_property": ["Our DFT code, r²SCAN single point, 2 runs (4 atoms): 5 s (108 k-points) and 10 s (450 k-points) on 4 vCPUs (AMD EPYC).", "Our DFT code, r²SCAN single point with band energies, 2 runs (4 atoms, 243 k-points): 5 s (bands at 4 k-points) and 13 s (bands at 173 k-points) on 4 vCPUs (AMD EPYC).", "Our DFT code, HSE06 single point (4 atoms, 196 k-points): 22 s on 16 vCPUs (AMD EPYC).", "Our DFT code, r²SCAN single point with band energies (4 atoms, 240 k-points, bands at 4 k-points): 7 s on 4 vCPUs (AMD EPYC).", "Our DFT code, r²SCAN DFPT Γ-point phonons, permittivity and Born charges with their ground state (4 atoms, 450 k-points, further k-points of its own for the field's response): 26 s on 16 vCPUs (AMD EPYC).", "pydefect, finite-size charge corrections, 11 runs: 2 to 3 s each on 4 vCPUs, summing to 24 s.", "Its runs, timed or not, include those on the perfect crystal, and the semilocal search for the defect's structures."]}}